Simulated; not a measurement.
{"formula": "Rb3K2AgF6", "space_group": "C2/m", "property": "refractive index and optical absorption", "method": {"name": "r²SCAN by independent particles, moved to HSE06's gap, without excitons, local fields, phonons or spin–orbit coupling", "program": "dft", "known_error": "In our tests on 54 crystals with direct gaps over 1.2 eV, it missed the refractive index measured below the gap by 3% on average, while Abbe numbers were about a quarter too high, and absorption near the edge was often only half the measured."}, "notes": ["The onsets rest on HSE06's gap, which is too narrow in such halides, and leave out excitons, which lower a real edge and so take back part of that error. In our tests on five, that gap lay from 1.5 eV under the measured edge of absorption to 0.3 above it.", "The remaining notes are on the crystal's structure and ground state.", "r²SCAN puts Cu's and Ag's filled d levels too high, so such a compound's gap is typically 1 to 2 eV too narrow, and can close."], "caution": "Some of these results are doubtful; see the notes after them.", "values": {"refractive_index_at_long_wavelengths": 1.47, "electronic_permittivity": 2.16, "refractive_index_at_589_nm": 1.48, "birefringence_at_long_wavelengths": 0.0, "birefringence_at_589_nm": 0.0, "abbe_number": 77, "onset_of_direct_absorption_at_1_per_μm_eV": 7.1, "onset_above_band_gap_eV": 1.99, "onset_of_direct_absorption_at_10_per_μm_eV": 7.61, "direct_absorption_at_589_nm_per_μm": 0, "efficiency_of_an_ideal_solar_cell_0.5_μm_thick_by_direct_absorption_percent": 0.0}, "structure": {"cell": {"a": 6.611, "b": 11.458, "c": 6.592, "beta": 109.51}, "sites": [["Rb", "2a", 0, 0, 0], ["Rb", "4g", 0, 0.3345, 0], ["K", "4h", 0, 0.167, 0.5], ["Ag", "2d", 0, 0.5, 0.5], ["F", "4i", 0.2541, 0, 0.7271], ["F", "8j", 0.2377, 0.3388, 0.7292]], "relaxed_in": "r²SCAN", "starting_structure": "a calculated one from the Alexandria database"}, "ground_state": {"method": "r²SCAN", "program": "dft", "energy_above_hull_meV_per_atom": 31, "magnetic_order": "none"}, "notes_on_the_results": {"notes": ["Every transition is moved up by 1.48 eV, which makes the least direct gap 5.16 eV, as in HSE06. The band gap in HSE06 is 5.11 eV, and without phonons nothing is absorbed between the two.", "The transition across r²SCAN's least direct gap, at Γ, is forbidden or nearly so: its Kane energy 2|p|²/m is under 0.01 eV. The first transition at that point whose mean Kane energy is 1 eV or more lies 1.93 eV higher.", "Direct absorption that is under 1 per μm, but can still matter in a thick piece, begins at the least direct gap of 5.16 eV.", "The polarisations' onsets lie close together: their spread, from where one reaches 1 per μm to where all do, is 0.04 eV.", "Up to 12 eV, the mean ε₂, smoothed by 0.1 eV, has peaks of 1.5 at 8.3 eV and 1.2 at 10.2 eV.", "Spin–orbit coupling, which is left out, narrows the band gap by 0.06 eV, and may move the onsets by as much."]}, "run_times": {"this_property": ["HSE06 single point with band energies (12 atoms, 3×3×3 k-mesh, bands at 6 k-points): 13 s on 16 vCPUs (Intel Xeon).", "r²SCAN single point with independent-particle optics (12 atoms, 80 k-points, 99 bands, k·p interpolation between the k-points): 75 s on 4 vCPUs (Intel Xeon).", "r²SCAN single point with independent-particle optics (12 atoms, 80 k-points, 1 k-point for the optics, 25 empty bands): 27 s on 4 vCPUs (Intel Xeon).", "Together these used 10 vCPU-minutes."]}}